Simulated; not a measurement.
{"formula": "Na2BaMnCl8", "space_group": "P2/m", "property": "effective masses", "method": {"name": "r²SCAN+U+rVV10 without spin–orbit coupling or phonons, as the bare bands' conductivity masses, averaged over each edge's carriers at 300 K", "program": "The DFT code and BoltzTraP2 26.3.1"}, "notes": ["A carrier's mass is the harmonic mean over directions.", "The distance to the next band is the least at one k-point, among the states within 0.1 eV of the edge.", "The moments are held in their order, which a real crystal may have lost at 300 K. Another order, even of nearly the same energy, can halve or double a heavy mass.", "Values are capped at 50 mₑ. A heavier mass is only rough, and the interpolation's noise can make it far too light.", "These masses can depend strongly on the U, and with the same U two codes differed by a quarter in one of our tests. Real carriers in such a crystal may hop as small polarons, which are left out.", "The remaining notes are on the crystal's structure and ground state.", "In our tests on five chlorides and bromides, the gap in r²SCAN with a U was up to 1.5 eV too narrow.", "r²SCAN+U+rVV10 can choose the wrong magnetic order, or give one to a crystal that really has none."], "caution": "Some of these results are doubtful; see the notes after them.", "structure": {"cell": {"a": 5.649, "b": 8.613, "c": 6.686, "beta": 113.01}, "sites": [["Na", "2i", 0, 0.2535, 0], ["Ba", "1c", 0, 0, 0.5], ["Mn", "1f", 0, 0.5, 0.5], ["Cl", "2m", 0.3086, 0, 0.2047], ["Cl", "2n", 0.2242, 0.5, 0.2833], ["Cl", "4o", 0.2615, 0.3096, 0.7208]], "relaxed_in": "r²SCAN+U+rVV10 (U = 1.7 eV on Mn)", "starting_structure": "a calculated one from the Alexandria database"}, "values": {"electron_mass_mₑ": "over 50", "electron_masses_by_direction_mₑ": {"along b": "over 50", "at 19° from the normal to the bc plane": "over 50", "at 19° from c": "over 50"}, "electron_density_of_states_mass_mₑ": 21, "effective_density_of_conduction_states_at_300_K_per_cm3": 2.5e+21, "distance_to_the_next_conduction_band_of_its_spin_eV": 0.22, "hole_mass_mₑ": 2.7, "hole_masses_by_direction_mₑ": {"along [101]": 0.95, "at 10° from [10−1]": 28, "along b": 41}, "hole_density_of_states_mass_mₑ": 7.4, "effective_density_of_valence_states_at_300_K_per_cm3": 5e+20, "distance_to_the_next_valence_band_of_its_spin_eV": 0.15}, "ground_state": {"method": "r²SCAN+U+rVV10", "program": "dft", "energy_above_hull_meV_per_atom": 82, "magnetic_order": "antiferromagnetic", "kind_of_order_is_decided_in_this_method": false}, "notes_on_the_results": {"notes": ["Electrons: 93 mₑ along b, 160 at 19° from the normal to the bc plane and 320 at 19° from c, with a harmonic mean of 150. Their density-of-states mass, with all bands and valleys, is 21.3 mₑ. At the edge's own wavevector, the next band of its spin lies 0.30 eV higher. Among the states within 0.1 eV of the edge, that vertical distance falls to about 0.22 eV.", "The gap of these bands, 0.85 eV, is well under HSE06's, 1.64, but HSE06 can overstate the gaps of such compounds, so either may be the nearer.", "The magnetic cell is twice as large as the crystal's primitive cell. That folds the bands, so the next band can be the same one, brought from another wavevector.", "The remaining notes are on the crystal's structure and ground state.", "The crystal's strongest bonds, judged by their lengths, formed layers before its relaxation, and now form a three-dimensional network.", "The magnetic order is undecided, since the lowest states are too close to rank with confidence.", "The gap depends on the order: in r²SCAN+U+rVV10 and on the same k-points, another state, with a net moment of 3.0 μB per formula unit, has a gap that is 0.13 eV narrower."], "on_the_method": {"known_error": "We have no test on magnets or on bands as narrow as its electrons', whose masses depend strongly on the functional and the U, and whose real carriers often hop as small polarons."}}, "run_times": {"this_property": ["r²SCAN+U+rVV10 single point with band energies, 7 runs (24 atoms, 72 k-points, spin-polarised): from 20 s (bands at 1 k-point) to 2.5 min (bands at 232 k-points) on 16 vCPUs, summing to 9.6 min.", "BoltzTraP2, band interpolation and Boltzmann transport (24 atoms, 12 bands, 721 irreducible k-points): 18 s on 4 vCPUs (Intel Xeon).", "Together these used 2.6 vCPU-hours."]}}